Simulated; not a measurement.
{"formula": "CaMg(CO3)2", "space_group": "R-3", "property": "point defect", "of": {"defect": "Li on Mg's site"}, "method": {"name": "DD-RSH-CAM supercell at one k-point, with the atoms held where r²SCAN left them after a search in PBEsol, and corrected for its size", "program": "VASP 6.6.1, with our DFT code for the band gap and the permittivities, and pydefect 0.10.1 for the correction", "known_error": "Four deep acceptors' levels were 0.4 to 1.2 eV deeper than measured."}, "notes": ["Charges from +3 to −1 were calculated, in a supercell of 80 atoms whose images lie 9.6 Å apart. There, at one mean-value k-point, away from Γ, VASP relaxed 13 defect structures with PBEsol, and then, with r²SCAN, the best at each charge that the defect held. A relaxation stops, often at its first step in the second functional, once it is predicted to gain under 4 meV more in the first or 8 meV in the second, and that gain is counted. One that runs out of steps may have up to 50 meV left. The size correction (after Kumagai and Oba) uses a static permittivity of 6.4 to 8.0 by axis.", "Only the nearest neighbours are listed, so longer bonds may be left out.", "In our tests on nine oxides of Zn, Cd or main-group metals, DD-RSH-CAM's gap was always wider than the measured one, by 0.7 eV on average. So this gap may be too wide, and levels may lie nearer one edge or both than is given.", "The remaining notes are on the crystal's structure and ground state.", "The gap in r²SCAN is typically 20 to 30% too narrow, by our tests."], "caution": "Some of these results are doubtful; see the notes after them.", "values": {"host_band_gap_eV": 10.23, "stable_charges": [0, -1], "further_charges_may_be_stable": true, "transition_levels": [{"charges": "0/-1", "above_valence_band_eV": 2.59, "below_conduction_band_eV": 7.64}]}, "structure": {"cell": {"a": 4.81, "c": 15.937}, "sites": [["Ca", "3a", 0, 0, 0], ["Mg", "3b", 0, 0, 0.5], ["C", "6c", 0, 0, 0.2427], ["O", "18f", 0.0342, 0.2826, 0.2437]], "relaxed_in": "r²SCAN", "starting_structure": "a measured one from the Crystallography Open Database"}, "ground_state": {"method": "r²SCAN", "program": "our DFT code", "energy_above_hull_meV_per_atom": 0, "magnetic_order": "none"}, "notes_on_the_results": {"notes": ["VASP then ran DD-RSH-CAM on three of the defect's structures and on the perfect cell, with the atoms held. Those are the states that were stable in r²SCAN or might become so, and the hybrid hasn't tested any other charge. The valence-band top is the perfect cell's highest level, moved by r²SCAN's step from its k-point to the true top, and the gap of 10.2 eV is DD-RSH-CAM's by our DFT code. DD-RSH-CAM's share of exact exchange falls from 100% at short range to 38% at long range, which is the inverse of the crystal's electronic permittivity, and is half way between at 0.3 Å.", "As the Fermi level rises through the gap, the defect's charge goes from 0 to −1. (0/−1) lies 2.59 eV above the valence-band top and 7.64 eV below the conduction-band bottom. No positive state was found to be stable in the gap (but no starting structure put a second hole into the first one's distortion).", "Counting from the valence-band top, the study from r²SCAN's energies, in HSE06's gap of 7.2 eV, has (0/−1) at 1.88 eV. That puts (0/−1) 5.33 eV below HSE06's conduction-band bottom. That study's energy at a charge of 0 isn't plain r²SCAN's, whose self-interaction tends to spread a carrier. The trapped hole's energy is taken from its orbital, as calculated in the same structure without that carrier.", "At a charge of −1, it has 6 O at 2.14 Å, where Mg had 6 O at 2.08 Å. At a charge of 0, with one unpaired electron and 71% of the atoms' spin on one O, it has 5 O at 1.96 to 2.23 Å, where Mg had 6 O at 2.08 Å (of which 1 O is now 2.47 Å away).", "At a charge of 0, DD-RSH-CAM leaves a force of 3.2 eV/Å, net of any in the perfect cell, on an atom, so that state might gain up to some tenths of an eV by relaxing. With self-interaction taken out, the study in r²SCAN traps a hole 1.88 eV from the valence-band top, at a charge of 0. Methods can differ by half an eV or more on such a carrier, even on one structure."]}, "run_times": {"this_property": ["Our DFT code, r²SCAN DFPT permittivity and Born charges with their ground state (10 atoms, 98 k-points, further k-points of its own for the field's response): 5 s on 16 vCPUs (AMD EPYC).", "Our DFT code, RPA@r²SCAN dielectric matrix at one q-point with its ground state (10 atoms, 4 k-points, 955 empty bands, 150 eV screening cutoff): 6 s on 16 vCPUs (AMD EPYC).", "Our DFT code, DD-RSH-CAM single point (10 atoms, 4×4×4 k-mesh): 16 s on 16 vCPUs (AMD EPYC).", "Our DFT code, DD-RSH-CAM's screened stand-in single point with band energies (10 atoms, 4×4×4 k-mesh, bands at 3 k-points): 24 s on 16 vCPUs (AMD EPYC).", "Our DFT code, r²SCAN single point (10 atoms, 98 k-points): 5 s on 4 vCPUs (AMD EPYC).", "Our DFT code, HSE06 single point with band energies (10 atoms, 4×4×4 k-mesh, bands at 3 k-points): 19 s on 16 vCPUs (AMD EPYC).", "Our DFT code, r²SCAN single point with band energies (10 atoms, 196 k-points, bands at 4 k-points): 6 s on 4 vCPUs (AMD EPYC).", "Our DFT code, r²SCAN DFPT Γ-point phonons, permittivity and Born charges with their ground state (10 atoms, 98 k-points, further k-points of its own for the field's response): 12 s on 16 vCPUs (AMD EPYC).", "pydefect, finite-size charge corrections, 20 runs: 2 to 4 s each on 4 vCPUs, summing to 57 s.", "Its runs, timed or not, include those on the perfect crystal, and the semilocal search for the defect's structures."]}}